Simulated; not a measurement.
{"formula": "Rb2Tl2Te2Se", "space_group": "C2/m", "property": "optical response and colour of a metal", "method": {"name": "r²SCAN+rVV10", "program": "dft", "known_error": "In our tests on 21 metals, its reflectance near 633 nm missed the measured one by 4 percentage points in the median, but by 19 to 28 in copper, TiN and AuAl₂, and in an earlier test by 38 in VN."}, "notes": ["The spectrum is that of independent particles, without local fields or spin–orbit coupling. The free electrons' damping isn't calculated, but taken as 0.1 eV. The transitions between bands are smeared by 0.1 eV, and their lifetimes, which would smooth peaks and dips, are left out.", "A reflectance is a flat surface's at normal incidence, and the colour is that of its mirror reflection in daylight. They and ε are means over polarisations. The film is free-standing and has that mean ε, and the sunlight is AM1.5G. The sphere is far smaller than the wavelength, and a value for a range is a mean over photon energy. The dip is the lowest clear local minimum from 390 to 750 nm, and its place is only rough."], "caution": "Some of these results are doubtful; see the notes after them.", "structure": {"cell": {"a": 15.952, "b": 4.659, "c": 8.974, "beta": 123.06}, "sites": [["Rb", "4i", 0.4573, 0, 0.2279], ["Tl", "4i", 0.1931, 0, 0.2898], ["Te", "4i", 0.1623, 0, 0.6126], ["Se", "2a", 0, 0, 0]], "relaxed_in": "r²SCAN+rVV10", "starting_structure": "a calculated one from the Alexandria database"}, "values": {"unscreened_plasma_energy_of_free_electrons_eV": null, "polarisation_of_plasmon_and_onset": "none, as they are those of the mean ε", "lowest_plasmon_eV": null, "interband_onset_eV": null, "reflectance_percent": {"450 nm": 24, "550 nm": 35, "633 nm": 50, "650 nm": 51}, "permittivity_at_633_nm": {"ε1": 3.6, "ε2": 3.5}, "dip_in_reflectance": {"wavelength_nm": 480, "reflectance_percent": 19}, "interband_ε2": {"0.5 eV": 10, "0.75 eV": 9.3, "1 eV": 11, "1.25 eV": 16, "1.5 eV": 9.9, "2 eV": 3.6, "3 eV": 4.8, "5 eV": 7.5}, "colour_CIELAB": {"L*": 66, "a*": 11, "b*": 20, "C*": 23}, "sunlight_absorbed_by_an_opaque_piece_percent": 64, "daylight_through_a_10_nm_film_percent": 68, "width_of_hyperbolic_range_eV": 0.72, "absorption_of_a_small_sphere_in_water_um2_per_um3": {"400 to 700 nm": 20, "700 to 1350 nm": 2.2}, "mean_interband_ε2_from_800_to_2500_nm": 12}, "ground_state": {"method": "r²SCAN+rVV10", "program": "dft", "energy_above_hull_meV_per_atom": 50, "magnetic_order": "none"}, "notes_on_the_results": {"notes": ["In this method it is a semimetal, whose few free carriers depend on how the Fermi level is smeared. Their plasma energy comes out about 0.6 eV (1.0 at 47° from a, 0.3 along b and 0.1 at 14° from c), which is too rough to count as a value, and the plasmon gets none either.", "Up to 8 eV, the mean ε₂ of the transitions between bands has local peaks of 16 at 1.2 eV, 5.6 at 2.8 eV and 8.9 at 4.8 eV. It is already over 1 at 0.3 eV, the lowest energy that is looked at, so no onset is given.", "At 633 nm, by axis, ε is −5.9 + 0.70i at 57° from a, 7.7 + 1.1i at 24° from c and 9.1 + 8.6i along b. Depending on the polarisation, the reflectance runs from 22 to 92%, a contrast of 70 points.", "Between 0.5 and 5 eV, a small sphere of it in water absorbs with its most prominent peak at 2.07 eV, where its cross-section for each volume is 65 μm² per μm³ and ε is −3.6 + 1.2i for the polarisation that absorbs most. The sphere's plasmon needs ε₁ near −3.5 and a small ε₂.", "From 1.55 eV to 2.27 eV the crystal is hyperbolic: ε₁ is negative for one polarisation and positive for another, and in both larger in size than ε₂. The loss matters least at 1.80 eV, where ε is −13 + 0.74i at 57° from a and 7.1 + 0.81i at 24° from c. Its lower end is set by the negative ε₁, and just beyond it ε is −22 + 23i at 53° from a. Its upper end is set by the negative ε₁, and just beyond it ε is −1.5 + 1.5i at 59° from a.", "The remaining notes are on the crystal's structure and ground state.", "The ground state's bands, in r²SCAN+rVV10, touch or overlap only slightly, and that functional can close a real gap."]}, "run_times": {"this_property": ["r²SCAN+rVV10 single point with independent-particle optics (7 atoms, 135 k-points, 120 bands, k·p interpolation between the k-points): 1.7 min on 4 vCPUs (Intel Xeon)."]}}